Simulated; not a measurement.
{"series": "Ions by the loss of NH2 from HfCpₙ(NH2)2, in the gas", "what_changes": "the number of Cp ligands, n", "about": "These values are gathered from the members' own records, and the series may have further members that aren't given here. A pair of members is compared in the methods that have both. The methods disagree on it if two put it in opposite orders, each by more than any stated margin, and it's otherwise too close to tell if one is within that margin. Signs are counted likewise. A percentage is null where the mean size is within the margin. Agreement between methods doesn't show that they're right.", "quantities": [{"quantity": "the threshold at 0 K of dissociative attachment, with the electron on what is lost, in eV", "methods_and_checks": ["A threshold is the least energy that an electron has to bring for the parts at rest, with no barrier or resonance calculated, and a negative one means that the step gives out energy. Single points in PySCF, in a triple-zeta basis with diffuse functions (quadruple zeta for CCSD(T)), on ωB97X-D3(BJ) structures, with a shared spin–orbit shift and, unless the value is vertical, zero-point energy. A member may never have been made. Each ion has the lowest form that any start reached. Other isomers weren't searched for, and may lie lower. Thresholds of attachment aren't checked against measurements."], "members": [{"member": "e⁻ + Hf(NH2)2 → Hf(NH2) + NH2⁻", "ωB97M-V": 3.75, "PBE0-D3(BJ)": 3.81, "r²SCAN-D4": 3.64, "B2GP-PLYP-D3(BJ)": 3.83, "CCSD(T)": 3.75}, {"member": "e⁻ + HfCp(NH2)2 → HfCp(NH2) + NH2⁻", "note": "In ωB97M-V, HfCp(NH2) is a mixture of spins (⟨S²⟩ is 0.29, against 0.00 for a pure singlet), and no energy is corrected for that.", "ωB97M-V": 3.67, "PBE0-D3(BJ)": 3.85, "r²SCAN-D4": 3.91, "B2GP-PLYP-D3(BJ)": 3.82, "CCSD(T)": 3.66}, {"member": "e⁻ + HfCp2(NH2)2 → HfCp2(NH2) + NH2⁻", "ωB97M-V": 3.08, "PBE0-D3(BJ)": 3.03, "r²SCAN-D4": 2.99, "B2GP-PLYP-D3(BJ)": 3.11}], "agreement": {"margin": 0.05, "all methods": {"on_each_member's_sign": {"agree": 3, "disagree": 0}, "on_each_pair's_order": {"agree": 2, "disagree": 1}}, "PBE0-D3(BJ) against ωB97M-V": {"on_each_member's_sign": {"agree": 3, "disagree": 0}, "on_each_pair's_order": {"agree": 2, "disagree": 0, "too_close_to_tell": 1}, "mean_difference": 0.0633, "mean_absolute_difference_as_percent_of_the_mean_size": 2.8, "mean_absolute_difference_in_changes_between_members_as_percent_of_their_mean_size": 34.3}, "r²SCAN-D4 against ωB97M-V": {"on_each_member's_sign": {"agree": 3, "disagree": 0}, "on_each_pair's_order": {"agree": 2, "disagree": 1}, "mean_difference": 0.0133, "mean_absolute_difference_as_percent_of_the_mean_size": 4.2, "mean_absolute_difference_in_changes_between_members_as_percent_of_their_mean_size": 52.2}, "B2GP-PLYP-D3(BJ) against ωB97M-V": {"on_each_member's_sign": {"agree": 3, "disagree": 0}, "on_each_pair's_order": {"agree": 2, "disagree": 0, "too_close_to_tell": 1}, "mean_difference": 0.0867, "mean_absolute_difference_as_percent_of_the_mean_size": 2.5, "mean_absolute_difference_in_changes_between_members_as_percent_of_their_mean_size": 17.9}, "CCSD(T) against ωB97M-V": {"on_each_member's_sign": {"agree": 2, "disagree": 0}, "on_each_pair's_order": {"agree": 1, "disagree": 0}, "mean_difference": -0.005, "mean_absolute_difference_as_percent_of_the_mean_size": 0.1, "mean_absolute_difference_in_changes_between_members_as_percent_of_their_mean_size": 12.5}}}, {"quantity": "the threshold at 0 K of dissociative ionisation, in eV", "methods_and_checks": ["A threshold is the least energy that an electron has to bring for the parts at rest, with no barrier or resonance calculated, and a negative one means that the step gives out energy. Single points in PySCF, in a triple-zeta basis with diffuse functions (quadruple zeta for CCSD(T)), on ωB97X-D3(BJ) structures, with a shared spin–orbit shift and, unless the value is vertical, zero-point energy. A member may never have been made. Each ion has the lowest form that any start reached. Other isomers weren't searched for, and may lie lower. The check that follows covers only the members that are marked as within it. On 16 measured thresholds of dissociative ionisation (of halomethanes, three hydrides and three carbonyls), ωB97M-V is off by a mean of 0.25 eV (2.1%), which passes the limit of 3% that was set beforehand, as do its trends."], "members": [{"member": "e⁻ + Hf(NH2)2 → Hf(NH2)⁺ + NH2 + 2 e⁻", "note": "In ωB97M-V, Hf(NH2)⁺ is a mixture of spins (⟨S²⟩ is 0.18, against 0.00 for a pure singlet), and no energy is corrected for that.", "ωB97M-V": 10.67, "PBE0-D3(BJ)": 10.6, "r²SCAN-D4": 10.39, "B2GP-PLYP-D3(BJ)": 10.75, "CCSD(T)": 10.79}, {"member": "e⁻ + HfCp(NH2)2 → HfCp(NH2)⁺ + NH2 + 2 e⁻", "ωB97M-V": 10.36, "PBE0-D3(BJ)": 10.23, "r²SCAN-D4": 10.28, "B2GP-PLYP-D3(BJ)": 10.36, "CCSD(T)": 10.4}, {"member": "e⁻ + HfCp2(NH2)2 → HfCp2(NH2)⁺ + NH2 + 2 e⁻", "ωB97M-V": 9.02, "PBE0-D3(BJ)": 8.87, "r²SCAN-D4": 8.93, "B2GP-PLYP-D3(BJ)": 9.01}], "agreement": {"margin": 0.05, "all methods": {"on_each_member's_sign": {"agree": 3, "disagree": 0}, "on_each_pair's_order": {"agree": 3, "disagree": 0}}, "PBE0-D3(BJ) against ωB97M-V": {"on_each_member's_sign": {"agree": 3, "disagree": 0}, "on_each_pair's_order": {"agree": 3, "disagree": 0}, "mean_difference": -0.117, "mean_absolute_difference_as_percent_of_the_mean_size": 1.2, "mean_absolute_difference_in_changes_between_members_as_percent_of_their_mean_size": 4.8}, "r²SCAN-D4 against ωB97M-V": {"on_each_member's_sign": {"agree": 3, "disagree": 0}, "on_each_pair's_order": {"agree": 3, "disagree": 0}, "mean_difference": -0.15, "mean_absolute_difference_as_percent_of_the_mean_size": 1.5, "mean_absolute_difference_in_changes_between_members_as_percent_of_their_mean_size": 12.1}, "B2GP-PLYP-D3(BJ) against ωB97M-V": {"on_each_member's_sign": {"agree": 3, "disagree": 0}, "on_each_pair's_order": {"agree": 3, "disagree": 0}, "mean_difference": 0.0233, "mean_absolute_difference_as_percent_of_the_mean_size": 0.3, "mean_absolute_difference_in_changes_between_members_as_percent_of_their_mean_size": 5.5}, "CCSD(T) against ωB97M-V": {"on_each_member's_sign": {"agree": 2, "disagree": 0}, "on_each_pair's_order": {"agree": 1, "disagree": 0}, "mean_difference": 0.08, "mean_absolute_difference_as_percent_of_the_mean_size": 0.8, "mean_absolute_difference_in_changes_between_members_as_percent_of_their_mean_size": 25.8}}}]}